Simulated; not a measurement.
{"formula": "Y3Mg3Zn8", "space_group": "Immm", "property": "orbital make-up of the electronic states", "method": {"name": "r²SCAN, with Löwdin's projections of the states", "program": "our DFT code", "known_error": "In our tests on 61 crystals, our DFT code and VASP agreed within 0.05 eV on a centre and 1 point on a share nine times in ten, but another choice of orbitals often changes a share by 10 to 60% of itself, and typically moves a centre by 0.1 eV, or by 0.3 for an early metal's d and 0.7 for a metal's p."}, "notes": ["Our DFT code projects the states on free atoms' orbitals, made orthogonal by Löwdin's method, and our own script averages over energy, so counts and shares are approximate.", "A shell's centre is the mean energy of the middle 80% of its filled states, over all its element's atoms, and its marks are the means around their 10% and 90% points. Its count includes its share of the bonds, so a formally empty shell has one too.", "In our tests against measurement (in arXiv:1505.05245 and arXiv:2007.11150), r²SCAN put the d states of Zn and Cd 1.6 to 3.2 eV too high.", "Energies are from the Fermi level, and states are counted down to −17 eV. A shell may have gaps between its marks, so its centre is a mean and needn't be a level. Weight in a distant band can pull a mark far out, and the centre too.", "Densities of states are of both spins, and are converged to about 5%, except beside narrow peaks and in dips. Those at the Fermi level are averaged over about 0.1 eV, so beside a steep edge they take in its tail.", "The d shell of Y is wide enough to take in part of the neighbours' states, so its weight in the filled states and at the Fermi level can be too high."], "caution": "Some of these results are doubtful; see the notes after them.", "values": {"filled_shells": {"Y 4d": {"electrons_per_atom": 2.8, "centre_eV": -1.8, "lower_mark_eV": -5.5, "upper_mark_eV": -0.2}, "Zn 3d": {"electrons_per_atom": 10.0, "centre_eV": -7.37, "lower_mark_eV": -7.8, "upper_mark_eV": -6.9}}, "states_at_the_fermi_level_per_eV_per_atom": 0.49, "mean_states_per_eV_per_atom_in_ranges_from_the_fermi_level": {"−1.5 to 0 eV": 0.51, "−0.3 to 0 eV": 0.53, "0 to 0.3 eV": 0.47, "0 to 1.5 eV": 0.39}, "shares_at_the_fermi_level_percent": {"Y 4d": 55, "Zn 3d": 1, "the rest": 44}, "states_at_the_fermi_level_per_eV_per_atom_of_its_element": {"Y 4d": 1.28, "Zn 3d": 0.009}}, "structure": {"cell": {"a": 4.387, "b": 9.144, "c": 13.353}, "sites": [["Y", "2a", 0, 0, 0], ["Y", "4i", 0, 0, 0.2932], ["Mg", "2d", 0.5, 0, 0.5], ["Mg", "4h", 0, 0.206, 0.5], ["Zn", "8l", 0, 0.2715, 0.1458], ["Zn", "8l", 0, 0.3652, 0.3349]], "relaxed_in": "r²SCAN", "starting_structure": "a calculated one from the Alexandria database"}, "ground_state": {"method": "r²SCAN", "program": "our DFT code", "energy_above_hull_meV_per_atom": 16, "magnetic_order": "none"}, "notes_on_the_results": {"notes": ["Within 1.5 eV of the Fermi level the density of states, per eV and atom and averaged over about 0.1 eV, is highest (0.60) at −0.80 eV. It stays above half of that from −1.78 to +1.48 eV, which reaches beyond those 1.5 eV. Within 1.5 eV of the Fermi level it is lowest (0.29) at the upper end of that range.", "The rest of the states lies in shells that aren't named, such as most elements' outer s, or in no orbital, as between the atoms. At the Fermi level it is so large that the named shells are a poor description. Most metals' empty p shells aren't projected on, so their neighbours' counts and shares take in part of that weight."]}, "run_times": {"this_property": ["Our DFT code, r²SCAN single point with density of states (14 atoms, 9×9×9 k-mesh, 17×17×17 k-mesh for the density of states): 95 s on 16 vCPUs (AMD EPYC)."]}}